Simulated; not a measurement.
{"formula": "Ba5SiO4Br6", "space_group": "C2/c", "property": "Bader charges", "method": {"name": "r²SCAN+rVV10, with Bader's analysis of the density", "program": "our DFT code", "known_error": "In our tests on over 100 crystals, our DFT code's and VASP's mean charges of an element differed by 0.01 e in the median, and by about 0.3 e at most, in perchlorates, where our DFT code's match a calculation with all the electrons."}, "notes": ["Sites are numbered by element in the order of the structure's list, and are given only where an element's atoms differ by 0.05 e or more.", "A Bader charge is not an oxidation state: in a salt it's usually smaller, and in an alloy it also counts how the atoms share the space.", "Our own script averages the atoms' charges, and gives any maximum of the density on a bond between two like atoms of a non-metal or metalloid to those atoms.", "The remaining notes are on the crystal's structure and ground state.", "The gap in r²SCAN+rVV10 is typically 20 to 30% too narrow, by our tests."], "values": {"mean_charges_e": {"Ba": 1.58, "Si": 3.28, "O": -1.61, "Br": -0.79}, "charges_of_unlike_sites_e": {"Ba1": 1.56, "Ba2": 1.61, "Ba3": 1.57}, "mean_basin_volumes_Å3": {"Ba": 26.1, "Si": 2.9, "O": 17.3, "Br": 37.5}}, "structure": {"cell": {"a": 9.69, "b": 15.154, "c": 12.073, "beta": 105.18}, "sites": [["Ba", "4e", 0, 0.7095, 0.25], ["Ba", "8f", 0.0501, 0.122, 0.4839], ["Ba", "8f", 0.1598, 0.4242, 0.1349], ["Si", "4e", 0, 0.9251, 0.25], ["O", "8f", 0.0773, 0.0195, 0.8658], ["O", "8f", 0.1185, 0.1402, 0.7158], ["Br", "4c", 0.25, 0.25, 0], ["Br", "4e", 0, 0.2564, 0.25], ["Br", "8f", 0.134, 0.3496, 0.5507], ["Br", "8f", 0.1879, 0.4678, 0.8675]], "relaxed_in": "r²SCAN+rVV10", "starting_structure": "a calculated one from the Materials Project"}, "ground_state": {"method": "r²SCAN+rVV10", "program": "our DFT code", "energy_above_hull_meV_per_atom": 0, "magnetic_order": "none"}, "run_times": {"this_property": ["Our DFT code, r²SCAN+rVV10 single point with Bader charges (32 atoms, 45 k-points): 32 s on 16 vCPUs (AMD EPYC)."]}}